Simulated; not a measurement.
{"formula": "BaWO3(SeO3)", "space_group": "P2_1/c", "property": "spin–orbit splittings at the band edges", "method": {"name": "r²SCAN with spin–orbit coupling", "program": "dft", "known_error": "In our tests on 11 semiconductors with no atom heavier than tellurium, r²SCAN's split-off energies were typically 5% under the measured ones (in Carrier and Wei, arXiv:cond-mat/0403409), while its gaps are usually too narrow, and its spin splittings have had only one test against measurement (Sakano et al., arXiv:1205.3005)."}, "notes": ["The bands, and so the gap, were made self-consistent with spin–orbit coupling, with no atom moved.", "The crystal has an inversion, which with time reversal keeps every level twofold, so no band's spins are split.", "Coordinates of k are in the reciprocal axes of the conventional cell.", "The remaining notes are on the crystal's structure and ground state.", "In a wide-gap oxide of Ti, V, Nb, Ta, Mo or W, the gap in r²SCAN is typically 0 to 15% below the measured edge of absorption, by our tests."], "values": {"r²SCAN_gap_without_the_coupling_eV": 3.99, "r²SCAN_gap_with_the_coupling_eV": 3.94, "valence_top_at": "near k = (0.48, 0.27, 0.12)", "conduction_bottom_at": "Γ", "valence_spin_splitting_meV": 0, "valence_spin_splitting_coefficient_α_eV_Å": 0, "conduction_spin_splitting_meV": 0, "conduction_spin_splitting_coefficient_α_eV_Å": 0}, "structure": {"cell": {"a": 6.302, "b": 10.174, "c": 8.399, "beta": 94.8}, "sites": [["Ba", "4e", 0.2462, 0.1908, 0.0115], ["W", "4e", 0.2671, 0.5806, 0.2309], ["Se", "4e", 0.2096, 0.601, 0.8228], ["O", "4e", 0.0615, 0.0207, 0.2285], ["O", "4e", 0.0851, 0.7375, 0.7388], ["O", "4e", 0.1077, 0.6138, 0.0034], ["O", "4e", 0.3089, 0.089, 0.6976], ["O", "4e", 0.3137, 0.5889, 0.4423], ["O", "4e", 0.4939, 0.153, 0.3251]], "relaxed_in": "r²SCAN", "starting_structure": "a guess, made by putting other elements into another crystal's structure, and relaxing or resizing it with learned potentials"}, "ground_state": {"method": "r²SCAN", "program": "dft", "energy_above_hull_meV_per_atom": 0, "magnetic_order": "none"}, "notes_on_the_results": {"notes": ["Without the coupling, neither edge is a threefold level that lies clear of the other bands, so no split-off energy is given."]}, "run_times": {"this_property": ["r²SCAN+SOC single point with band energies (36 atoms, 24 k-points, with a search for the band edges over many further k-points): 37 s on 16 vCPUs (AMD EPYC)."]}}